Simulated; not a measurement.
{"material": "Hf0.5Zr0.5O2 with Gd on 6.25% of the cation sites and compensating vacancies on 1.56% of the O sites, as a (111) film at -3% biaxial strain", "series": ["Hf0.5Zr0.5O2 with 2 X on cation sites and 1 anion vacancy, in a cell of 32 formula units, as a (111) film at -3% strain: the element X changes", "Hf0.5Zr0.5O2 with 2 Gd on cation sites and 1 anion vacancy, in a cell of 32 formula units, as a (111) film: the strain changes", "Fluorite oxides with 2 Gd on cation sites and 1 anion vacancy, in a cell of 32 formula units, as a (111) film at -3% strain: the host changes"], "method": "Plane-wave PAW DFT in our DFT code, with static nuclei, in a neutral periodic cell of 32 formula units, Hf15Zr15Gd2O63. Structures were searched with the learned potential PET-MAD, which also proposed the steps, and relaxed on r²SCAN+rVV10's forces at the k-point (¼, ¼, ¼). Values in r²SCAN, PBEsol and LDA are each relaxed again in that functional, on its own lattice, and HSE06's are single points on the r²SCAN+rVV10 structures. Energies, gaps and charges are taken on four k-points that include Γ, after a search for lower electronic states, which also tries spin in the main method, and in the others if the gap is narrow. A gap is between the last filled and the first empty level there, a defect's included. The smooth cutoff is centred at 570 eV, or 510 eV in HSE06. The film is a bulk cell with no surfaces, whose plane is held at this strain from the same composition's stress-free polar phase (positive is tensile). It can stretch and shear out of that plane. The polar phase's long axis is a, its polar and spacer layers alternate along b, and its polar axis is c. Space groups are those of the pure oxides. The starting state was tested for a plateau by relaxing its atoms further, towards 0.001 eV/Å, and then its cell if they moved, and any fall of over 0.5 meV per formula unit was kept. The reversed states and any minimum on a route weren't tested so. The cations are in one fixed quasi-random arrangement. The 4f shell of Gd is held in the core. Coordinations are Hoppe's effective ones, with their weighted bond lengths. The dopants' and vacancies' sites aren't searched again in the reversed state, so it can differ in energy. Uniform reversal is a climbing elastic band on which the rows of anions along c are held in step, as is the ions' net shift along a and b. The atoms are otherwise free. A barrier is its top over the starting state. That top wasn't tested for a second unstable direction, so a lower way may lie beside it. The polarisation is half the charge that a reversal moves along c, by Berry phases. Those phases, and the images' and the reversed state's energies, are at (¼, ¼, ¼). The steepest slope is the field along c at which the band's own path would run downhill throughout. Nothing is relaxed in a field, so it only estimates the intrinsic coercive field. Real films switch by nuclei and moving walls, at lower fields. The free path holds no atoms, and its barrier depends on the cell's size. It was searched with PET-MAD, on which its way between the saddles rests. The other methods have only the saddle that is highest in the main one.", "known_errors": ["The checks against measurements give mean differences, for r²SCAN+rVV10 unless another method is named. Our marks were set beforehand. A value's is in brackets, and changes between compositions or stresses have to be within 50% of their size, with 80% going the right way.", "The polarisation by the tetragonal route, against spontaneous ones inferred from Y-doped HfO2 films: 12% off on 3 values (mark 20%). This met our marks.", "That polarisation, against √3 times the remanent one of (111) HfO2 films with Ce, Y or Zr: 2.1 times as large on 5 values (mark 20%); the changes are 46% off; 2 of 2 go the right way. This missed our marks. A remanent value counts only the part of a film that is polar and switches.", "The steepest slope of a uniform reversal's energy against its polarisation, on the route where it's least, against the coercive fields along c of (111) HfO2 films with Ce, Y or Zr: 7.7 times as large on 5 values (mark 50%). This missed our marks. Films switch by nuclei and moving walls.", "Barriers have no measured values. Other dopants weren't checked, nor the effects of vacancies or strain.", "VASP's r²SCAN+rVV10 differs by 4% on 22 barriers (of 74 meV per formula unit on average).", "In undoped crystals, on 24 barriers (of 106 meV per formula unit on average), the differences from the RPA are 5% for r²SCAN+rVV10, 7% for r²SCAN, 5% for PBEsol, 9% for LDA and 12% for HSE06.", "The free path is searched twice, the second time harder, and the lower sound one is kept. ", "Our DFT code warns that the Berry phases' mesh is coarse, but 2×2×4 k-points changed 15 polarisations by 0.3% at most.", "Another quasi-random arrangement of the dopants changed 48 uniform barriers by 11% on average, and 37 meV per formula unit at most."], "doubts": ["Some of these results are doubtful; see the notes after them."], "starting_state": {"r²SCAN+rVV10": {"a_b_c_A": [5.194, 5.013, 5.064], "angles_deg": [87.4, 87.7, 87.9], "volume_per_cation_site_A3": 32.88, "by_element": {"Gd": {"coordination": 6.4, "bond_A": 2.273, "bader_charge_e": 2.19}, "Hf": {"coordination": 6.7, "bond_A": 2.109, "bader_charge_e": 2.72}, "Zr": {"coordination": 6.6, "bond_A": 2.12, "bader_charge_e": 2.68}, "O": {"coordination": 3.4, "bond_A": 2.119, "bader_charge_e": -1.35}}, "mean_anion_shifts_from_fluorite_A": {"tetragonal_along_a": 0.334, "polar_along_c": 0.279, "antipolar_along_c": 0.271}, "mean_stress_in_the_plane_GPa": -12.4}, "gap_eV": {"r²SCAN+rVV10": 3.75, "HSE06": 4.85}}, "uniform_reversal": {"by the tetragonal structure": {"motion": "The threefold oxygens go back through their fluorite sites, and the same layers end polar.", "barrier_meV_per_formula_unit": {"r²SCAN+rVV10": 40.4, "r²SCAN": 38.3, "PBEsol": 36.0, "LDA": 34.9, "HSE06": 33.4}, "polarisation_uC_per_cm2": {"r²SCAN+rVV10": 52.3, "r²SCAN": 50.1, "PBEsol": 52.0, "LDA": 53.5}, "steepest_slope_as_a_field_there_and_back_MV_per_cm": {"r²SCAN+rVV10": [10.0, 4.9], "r²SCAN": [10.2, 4.1], "PBEsol": [8.5, 4.5], "LDA": [12.0, 6.2]}, "reversed_state's_energy_meV_per_formula_unit": {"r²SCAN+rVV10": 28.5, "r²SCAN": 28.8, "PBEsol": 25.8, "LDA": 25.1}, "r²SCAN+rVV10": {"band": "It began as a straight one by the undistorted tetragonal structure, since a band by way of the relaxed tetragonal minimum was higher.", "note": "A structure on the way lies below both polar states, so they're only metastable against it.", "polarisation_normal_to_the_film_uC_per_cm2": 31.5, "anions'_mean_travel_against_the_cations_A": 0.554, "effective_charge_of_an_anion_over_that_travel_e": -1.97, "images": {"charge_switched_uC_per_cm2": [0.0, 3.4, 12.2, 22.1, 34.1, 47.1, 48.0, 61.0, 74.2, 86.5, 92.3, 98.2, 104.6], "energy_meV_per_formula_unit": [0.0, 1.2, 4.8, 4.7, -1.7, -8.4, -1.3, 11.9, 31.6, 40.4, 37.8, 32.0, 28.5], "largest_force_left_eV_per_A": 0.08}}, "top": {"r²SCAN+rVV10": {"a_b_c_A": [5.218, 5.042, 5.061], "angles_deg": [87.1, 87.5, 87.3], "volume_per_cation_site_A3": 33.18, "by_element": {"Gd": {"coordination": 6.4, "bond_A": 2.256, "bader_charge_e": 2.19}, "Hf": {"coordination": 6.4, "bond_A": 2.107, "bader_charge_e": 2.72}, "Zr": {"coordination": 6.5, "bond_A": 2.123, "bader_charge_e": 2.69}, "O": {"coordination": 3.3, "bond_A": 2.122, "bader_charge_e": -1.36}}, "mean_anion_shifts_from_fluorite_A": {"tetragonal_along_a": 0.298, "polar_along_c": -0.175, "antipolar_along_c": -0.149}, "mean_stress_in_the_plane_GPa": -10.7}, "gap_eV": {"r²SCAN+rVV10": 4.03, "HSE06": 5.14}}}, "with the layers changing roles": {"motion": "The spacer layers turn polar as the polar ones turn into spacers. Halfway is the Pbcn structure, or the tetragonal one where the antipolar shift vanishes.", "barrier_meV_per_formula_unit": {"r²SCAN+rVV10": 37.4, "r²SCAN": 34.7, "PBEsol": 34.7, "LDA": 34.4, "HSE06": 30.9}, "polarisation_uC_per_cm2": {"r²SCAN+rVV10": 53.8, "r²SCAN": 51.2, "PBEsol": 53.6, "LDA": 55.5}, "steepest_slope_as_a_field_there_and_back_MV_per_cm": {"r²SCAN+rVV10": [8.6, 5.5], "r²SCAN": [8.7, 4.5], "PBEsol": [8.9, 4.6], "LDA": [9.8, 7.1]}, "reversed_state's_energy_meV_per_formula_unit": {"r²SCAN+rVV10": 21.5, "r²SCAN": 22.1, "PBEsol": 22.1, "LDA": 22.9}, "antipolar_shift_near_halfway_A": {"r²SCAN+rVV10": 0.03, "r²SCAN": 0.03, "PBEsol": 0.01, "LDA": 0.03}, "r²SCAN+rVV10": {"note": "A structure on the way lies below both polar states, so they're only metastable against it.", "polarisation_normal_to_the_film_uC_per_cm2": 32.5, "anions'_mean_travel_against_the_cations_A": 0.569, "effective_charge_of_an_anion_over_that_travel_e": -1.97, "images": {"charge_switched_uC_per_cm2": [0.0, 5.7, 17.0, 27.9, 42.4, 45.8, 48.5, 53.0, 61.4, 73.6, 85.9, 96.9, 107.6], "energy_meV_per_formula_unit": [0.0, 1.9, 4.3, 2.3, -9.1, -3.2, -3.9, -2.0, 9.3, 29.7, 37.5, 30.6, 21.5], "largest_force_left_eV_per_A": 0.08}}, "top": {"r²SCAN+rVV10": {"a_b_c_A": [5.208, 5.043, 5.071], "angles_deg": [87.0, 87.5, 87.4], "volume_per_cation_site_A3": 33.19, "by_element": {"Gd": {"coordination": 6.8, "bond_A": 2.283, "bader_charge_e": 2.19}, "Hf": {"coordination": 6.4, "bond_A": 2.105, "bader_charge_e": 2.72}, "Zr": {"coordination": 6.4, "bond_A": 2.119, "bader_charge_e": 2.69}, "O": {"coordination": 3.3, "bond_A": 2.121, "bader_charge_e": -1.36}}, "mean_anion_shifts_from_fluorite_A": {"tetragonal_along_a": 0.295, "polar_along_c": -0.169, "antipolar_along_c": 0.16}, "mean_stress_in_the_plane_GPa": -10.7}, "gap_eV": {"r²SCAN+rVV10": 3.95, "HSE06": 5.04}}}, "across the cation planes": {"motion": "The threefold oxygens go on through a plane of cations, by the Pbcm structure. That moves charge the opposite way to the other two routes.", "barrier_meV_per_formula_unit": {"r²SCAN+rVV10": 108.6, "r²SCAN": 122.8, "PBEsol": 113.3, "LDA": 108.0, "HSE06": 137.4}, "polarisation_uC_per_cm2": {"r²SCAN+rVV10": 61.9, "r²SCAN": 63.8, "PBEsol": 62.6, "LDA": 62.5}, "steepest_slope_as_a_field_there_and_back_MV_per_cm": {"r²SCAN+rVV10": [13.4, 13.1], "r²SCAN": [14.0, 14.3], "PBEsol": [13.3, 13.8], "LDA": [13.3, 13.5]}, "reversed_state's_energy_meV_per_formula_unit": {"r²SCAN+rVV10": 9.6, "r²SCAN": 12.0, "PBEsol": 11.3, "LDA": 10.8}, "r²SCAN+rVV10": {"polarisation_normal_to_the_film_uC_per_cm2": 37.3, "anions'_mean_travel_against_the_cations_A": 0.637, "effective_charge_of_an_anion_over_that_travel_e": -2.03, "images": {"charge_switched_uC_per_cm2": [0.0, 6.9, 15.5, 27.6, 43.8, 63.1, 80.2, 95.0, 107.1, 116.7, 123.8], "energy_meV_per_formula_unit": [0.0, 6.2, 28.7, 56.1, 92.1, 108.7, 97.9, 68.6, 36.6, 15.8, 9.6], "largest_force_left_eV_per_A": 0.07}}, "top": {"r²SCAN+rVV10": {"a_b_c_A": [5.217, 4.978, 4.992], "angles_deg": [88.6, 88.2, 88.0], "volume_per_cation_site_A3": 32.37, "by_element": {"Gd": {"coordination": 6.4, "bond_A": 2.301, "bader_charge_e": 2.19}, "Hf": {"coordination": 6.2, "bond_A": 2.099, "bader_charge_e": 2.71}, "Zr": {"coordination": 6.2, "bond_A": 2.116, "bader_charge_e": 2.67}, "O": {"coordination": 3.1, "bond_A": 2.104, "bader_charge_e": -1.35}}, "mean_anion_shifts_from_fluorite_A": {"tetragonal_along_a": 0.363, "polar_along_c": 0.599, "antipolar_along_c": 0.602}, "mean_stress_in_the_plane_GPa": -9.3}, "gap_eV": {"r²SCAN+rVV10": 3.84, "HSE06": 4.92}}}}, "easiest_uniform_route": {"r²SCAN+rVV10": "with the layers changing roles", "r²SCAN": "with the layers changing roles", "PBEsol": "with the layers changing roles or by the tetragonal structure (within 2 meV)", "LDA": "with the layers changing roles or by the tetragonal structure (within 2 meV)", "HSE06": "with the layers changing roles"}, "lowest_free_path_found": {"search": "PET-MAD relaxed 22 paths, towards 3 reversed states. The one that was kept, by its r²SCAN+rVV10 top, began as the route with the layers changing roles, taken as a moving front. It has 1 high summit in PET-MAD, of which r²SCAN+rVV10 refined 1.", "barrier_meV_per_formula_unit": {"r²SCAN+rVV10": 26.4, "r²SCAN": 24.9, "PBEsol": 24.7, "LDA": 24.8}, "PET-MAD": {"deepest_well_on_the_way_under_both_polar_states_meV_per_formula_unit": 65}, "r²SCAN+rVV10": {"barrier_eV_per_cell": 0.84, "barrier_over_the_lowest_uniform_one": 0.71, "rows_of_oxygen_at_the_top": {"under a fifth of the way": 1, "on their way": 4, "over four fifths of the way": 11}}, "top": {"r²SCAN+rVV10": {"a_b_c_A": [5.193, 5.043, 5.073], "angles_deg": [87.0, 87.6, 87.6], "volume_per_cation_site_A3": 33.11, "by_element": {"Gd": {"coordination": 6.9, "bond_A": 2.293, "bader_charge_e": 2.19}, "Hf": {"coordination": 6.5, "bond_A": 2.107, "bader_charge_e": 2.72}, "Zr": {"coordination": 6.5, "bond_A": 2.12, "bader_charge_e": 2.68}, "O": {"coordination": 3.3, "bond_A": 2.122, "bader_charge_e": -1.36}}, "mean_anion_shifts_from_fluorite_A": {"tetragonal_along_a": 0.307, "polar_along_c": -0.207, "antipolar_along_c": 0.195}, "mean_stress_in_the_plane_GPa": -11.0}, "gap_eV": {"r²SCAN+rVV10": 3.93, "HSE06": 5.02}}}, "changes": {"from": "Hf0.5Zr0.5O2 with Gd on 6.25% of the cation sites and compensating vacancies on 1.56% of the O sites, as a (111) film at 0% biaxial strain", "the barrier to uniform reversal by the tetragonal structure, in meV per formula unit": {"r²SCAN+rVV10": -11.5, "r²SCAN": -13.3, "PBEsol": -12.5, "LDA": -9.8, "HSE06": -16.7, "methods_agree_on_the_sign": "yes"}, "the barrier to uniform reversal with the layers changing roles, in meV per formula unit": {"r²SCAN+rVV10": -11.1, "r²SCAN": -12.8, "PBEsol": -10.9, "LDA": -7.8, "HSE06": -15.2, "methods_agree_on_the_sign": "yes"}, "the barrier to uniform reversal across the cation planes, in meV per formula unit": {"r²SCAN+rVV10": -35.4, "r²SCAN": -31.8, "PBEsol": -32.3, "LDA": -36.9, "HSE06": -33.8, "methods_agree_on_the_sign": "yes"}, "the barrier on the lowest free path found, in meV per formula unit": {"r²SCAN+rVV10": -14.1, "r²SCAN": -15.0, "PBEsol": -13.0, "LDA": -9.6, "methods_agree_on_the_sign": "yes"}, "the polarisation that reverses by the tetragonal structure, in μC/cm²": {"r²SCAN+rVV10": 3.5, "r²SCAN": 3.1, "PBEsol": 2.7, "LDA": 2.4, "methods_agree_on_the_sign": "yes"}, "the polarisation that reverses across the cation planes, in μC/cm²": {"r²SCAN+rVV10": -4.1, "r²SCAN": -3.6, "PBEsol": -3.6, "LDA": -3.6, "methods_agree_on_the_sign": "yes"}}, "r²SCAN+rVV10_structure_at_the_top_with_the_layers_changing_roles": {"cell_A": [[10.41, 0.268, 0.253], [0.189, 10.081, 0.253], [0.189, 0.268, 10.136]], "fractional_positions": {"Gd": "0.0027 0.9960 0.0263; 0.2412 0.5039 0.2763", "Hf": "0.0125 0.9941 0.5278; 0.9880 0.2603 0.7771; 0.0157 0.4884 0.5304; 0.9825 0.7563 0.2773; 0.2686 0.2596 0.5320; 0.2673 0.7596 0.5341; 0.4968 0.2451 0.2785; 0.4912 0.2621 0.7834; 0.5124 0.5073 0.0165; 0.5115 0.4911 0.5287; 0.4877 0.7572 0.2777; 0.7426 0.9988 0.7837; 0.7609 0.2629 0.0333; 0.7658 0.2608 0.5359; 0.7592 0.7630 0.0345", "Zr": "0.9855 0.2611 0.2813; 0.0089 0.4975 0.0276; 0.9861 0.7564 0.7738; 0.2410 0.9977 0.2871; 0.2419 0.9966 0.7752; 0.2406 0.2356 0.0075; 0.2435 0.5063 0.7799; 0.2590 0.7623 0.0352; 0.5053 0.0035 0.0289; 0.5135 0.9940 0.5336; 0.4869 0.7597 0.7784; 0.7454 0.0060 0.2827; 0.7379 0.5060 0.2821; 0.7481 0.5049 0.7771; 0.7641 0.7611 0.5328", "O": "0.1684 0.0953 0.1223; 0.0753 0.1010 0.3627; 0.1764 0.0987 0.6060; 0.1053 0.1272 0.8705; 0.1139 0.3572 0.1477; 0.1348 0.3535 0.4103; 0.1182 0.3610 0.6559; 0.1383 0.3725 0.8968; 0.1600 0.6023 0.0985; 0.0739 0.6080 0.3749; 0.1675 0.6053 0.6172; 0.0783 0.6056 0.8637; 0.1159 0.8512 0.1614; 0.1440 0.8651 0.4098; 0.1133 0.8660 0.6546; 0.1433 0.8617 0.8958; 0.4066 0.1763 0.1205; 0.3318 0.1488 0.3723; 0.4256 0.1504 0.6275; 0.3462 0.1371 0.8697; 0.3999 0.3840 0.3951; 0.3637 0.3899 0.6535; 0.3880 0.3860 0.9209; 0.4060 0.6308 0.1344; 0.3322 0.6606 0.3779; 0.4182 0.6430 0.6296; 0.3361 0.6447 0.8782; 0.3615 0.8908 0.1521; 0.3978 0.8930 0.4037; 0.3643 0.8877 0.6513; 0.3906 0.8892 0.9040; 0.6514 0.1225 0.1315; 0.5855 0.1056 0.3787; 0.6752 0.1038 0.6203; 0.5907 0.1142 0.8750; 0.5905 0.3777 0.1520; 0.6452 0.3634 0.4029; 0.6139 0.3621 0.6531; 0.6412 0.3705 0.8999; 0.6559 0.6171 0.1225; 0.5769 0.6065 0.3741; 0.6666 0.6033 0.6158; 0.5894 0.6139 0.8696; 0.6061 0.8754 0.1542; 0.6440 0.8664 0.4040; 0.6161 0.8648 0.6588; 0.6356 0.8709 0.9074; 0.9020 0.1547 0.1354; 0.8277 0.1531 0.3780; 0.9278 0.1522 0.6218; 0.8370 0.1445 0.8766; 0.8508 0.3956 0.1491; 0.8905 0.3981 0.4031; 0.8644 0.3894 0.6515; 0.8913 0.3868 0.9024; 0.9136 0.6494 0.1235; 0.8203 0.6570 0.3669; 0.9157 0.6434 0.6239; 0.8282 0.6458 0.8768; 0.8494 0.8849 0.1567; 0.8956 0.8926 0.4024; 0.8618 0.8938 0.6484; 0.8821 0.8819 0.8960"}}, "notes_on_the_results": {"doubts": ["In PET-MAD the free path passes through a structure 65 meV per formula unit below both polar states. The barrier that is given counts from the start, and the climb out of that structure is larger.", "The structure found as the free path's top lies no higher than an end of its path in HSE06 (22.1 meV per formula unit), so it's no top there, and isn't given as a barrier."]}, "run_times": ["tighter r²SCAN+rVV10 relaxations of the phases in our DFT code, 5 runs (95 atoms): 57 to 143 s each on 8 vCPUs (AMD EPYC, Intel Xeon).", "one route's r²SCAN+rVV10 relaxations and elastic bands in our DFT code, with starts and steps from PET-MAD, 4 runs (95 atoms): 1,106 to 3,191 s each on 8 vCPUs (AMD EPYC, Intel Xeon).", "a search for paths with PET-MAD, and its r²SCAN+rVV10 saddles in our DFT code, 4 runs (95 atoms): 729 to 2,219 s each on 16 vCPUs (AMD EPYC).", "r²SCAN+rVV10 single points in our DFT code, with a search for lower electronic states and Bader charges (95 atoms): 1,401 s on 8 vCPUs (AMD EPYC).", "the phases, bands and saddle relaxed again in r²SCAN, in our DFT code, with steps from PET-MAD (95 atoms): 1,988 s on 8 vCPUs (AMD EPYC).", "tighter r²SCAN relaxations of the phases in our DFT code (95 atoms): 142 s on 8 vCPUs (AMD EPYC).", "r²SCAN single points in our DFT code, with a search for lower electronic states (95 atoms): 465 s on 8 vCPUs (AMD EPYC).", "the phases, bands and saddle relaxed again in PBEsol, in our DFT code, with steps from PET-MAD (95 atoms): 1,187 s on 8 vCPUs (AMD EPYC).", "tighter PBEsol relaxations of the phases in our DFT code (95 atoms): 186 s on 8 vCPUs (AMD EPYC).", "PBEsol single points in our DFT code, with a search for lower electronic states (95 atoms): 372 s on 8 vCPUs (AMD EPYC).", "the phases, bands and saddle relaxed again in LDA, in our DFT code, with steps from PET-MAD (95 atoms): 1,161 s on 8 vCPUs (AMD EPYC).", "tighter LDA relaxations of the phases in our DFT code (95 atoms): 113 s on 8 vCPUs (AMD EPYC).", "LDA single points in our DFT code, with a search for lower electronic states (95 atoms): 345 s on 8 vCPUs (AMD EPYC).", "HSE06 single points in our DFT code, with a search for lower electronic states, 2 runs (95 atoms): 14 to 75 s each on one H100.", "r²SCAN+rVV10 single points in our DFT code, with a search for lower electronic states and Berry phases (95 atoms): 3,487 s on 8 vCPUs (Intel Xeon).", "r²SCAN single points in our DFT code, with a search for lower electronic states and Berry phases (95 atoms): 1,600 s on 8 vCPUs (AMD EPYC).", "PBEsol single points in our DFT code, with a search for lower electronic states and Berry phases (95 atoms): 983 s on 8 vCPUs (AMD EPYC).", "LDA single points in our DFT code, with a search for lower electronic states and Berry phases (95 atoms): 921 s on 8 vCPUs (AMD EPYC)."]}